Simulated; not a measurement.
{"formula": "EuTe", "space_group": "Fm-3m", "property": "relaxed structure and ground state", "method": {"name": "RPBE", "program": "dft", "in_general": "The crystal is relaxed with density functional theory in a plane-wave PAW code, using RPBE, a GGA functional, with spin. DFT starts from a learned potential's guess (PET-MAD or PET-OMat) where that lies near the starting structure, and from the starting structure too where the guess goes far. A few collinear magnetic orders are tried wherever a moment survives, and the relaxation keeps the starting symmetry unless such an order lowers it. All this is at 0 K, for perfectly ordered crystals, without zero-point energy, spin–orbit coupling, a Hubbard U or long-range dispersion forces.", "caveats": ["The ground state's runs didn't search the filling of the open d or f shell, so a state of lower energy, perhaps with a gap, may have been missed."]}, "notes": ["Eu's 4f electrons are in the valence. Functionals often place such levels poorly, and we haven't tested RPBE on them."], "structure": {"cell": {"a": 6.658}, "sites": [["Eu", "4a", 0, 0, 0], ["Te", "4b", 0.5, 0.5, 0.5]], "relaxed_in": "RPBE", "starting_structure": "a measured one from the Crystallography Open Database", "before_relaxation": {"space_group": "Fm-3m", "cell": {"a": 6.572}, "sites": [["Eu", "4a", 0, 0, 0], ["Te", "4b", 0.5, 0.5, 0.5]]}}, "values": {"volume_Å3_per_atom": 36.89, "density_g_per_cm3": 6.29, "formation_energy_eV_per_atom": -1.668, "band_gap_eV": 0.0, "magnetic_order": "ferromagnetic", "net_spin_moment_μB_per_formula_unit": 7.0, "largest_atomic_spin_moment_μB": 6.88}, "measured": ["Measured at an unlisted temperature: a = 6.572 Å (Klemm and Senff, Zeitschrift für anorganische und allgemeine Chemie, 1939; COD 1010578). Cells that old were often given in kX units, and so may be 0.2% too short. The relaxed volume is 4.0% larger."], "notes_on_the_results": {"notes": ["Relaxed EuTe: space group Fm-3m, 2 atoms in the primitive cell, 36.89 Å³ per atom, 6.29 g/cm³", "Neighbours: Eu has 6 Te at 3.33 Å [EuTe₆ octahedron]. Te has 6 Eu at 3.33 Å.", "Formation energy: −1.668 eV per atom, from hcp Eu (space group P6_3/mmc, ferromagnetic in RPBE; RPBE puts this form 24 meV per atom lower than bcc Eu) and trigonal Te (space group P3_121).", "Magnetism: ferromagnetic, with a net moment of 7.00 μB per formula unit (μ₀M = 1.106 T). The pairs that Te bridges at over 140° are Eu–Te–Eu at 6.66 Å (180°). The moments within atomic spheres, whose radii are about 0.4 of each atom's shortest bond and so grow with it, are Eu 6.88, Te −0.07 μB.", "This is the lowest state found from five collinear starts. On the structure relaxed from parallel spins, rougher runs with fewer k-points give the states these energies in meV per Eu, by the share of Eu–Eu pairs that are opposed: parallel, 0; 1/3 at 4.71 Å and 1/3 at 6.66 Å, +9.3; half at 4.71 Å and all at 6.66 Å, +13.2; 2/3 at 4.71 Å and none at 6.66 Å, +15.3. With each relaxed and with the full k-points, the best other state of short period lies 12.7 meV per Eu higher. An order that turns over less often, as with two layers up and two down, or unevenly, as with one spin in four, lies closer to parallel spins, at +9.1 meV per Eu with the full k-points, but isn't counted as the best other state. The list leaves out further states, from +16.5 up.", "Band gap (RPBE): none, as the valence and conduction bands overlap, by at least 0.17 eV. The density of states at the Fermi level, averaged over about 0.1 eV, is 0.23 per eV per atom. Its spin polarisation is 100%, in favour of the majority spin. It is a half-metal: the minority spin has a gap of 1.88 eV, with the Fermi level 1.69 eV above the gap's lower edge."]}, "run_times": {"this_calculation": ["RPBE single point, 7 runs (spin-polarised): from 2 s (2 atoms, 5×5×5 k-mesh) to 34 s (8 atoms, 256 k-points, light settings) on 4 vCPUs (Intel Xeon), summing to 92 s.", "RPBE relaxation, 4 runs (2 atoms, spin-polarised): from 12 s (11×11×11 k-mesh, 3 steps) to 21 s (14×14×14 k-mesh, 2 steps) on 4 vCPUs, summing to 62 s.", "RPBE relaxation, 2 runs (spin-polarised, 4 steps): 27 s (4 atoms, 1,728 k-points) and 72 s (8 atoms, 864 k-points) on 16 vCPUs (Intel Xeon).", "RPBE single point with band energies, 4 runs (2 atoms, 3,456 k-points, spin-polarised): from 8 s (bands at 8 k-points) to 15 s (bands at 332 k-points) on 4 vCPUs, summing to 48 s.", "Together these used 40 vCPU-minutes."]}}